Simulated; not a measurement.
{"material": "amorphous SiO₂/largely crystalline HfO₂ with an oxide layer of 50% Ba and 50% Nd", "family": "dipole layers between amorphous silica and largely crystalline hafnia", "design": {"dopant": "Ba", "codopant": "Nd", "share": 50}, "added_cations_1e14_per_cm2": {"Ba": 3.63, "Nd": 3.63}, "method": "Learned potentials made this structure. NEP89 quenched the two films, and PET-MAD relaxed them, and then, with every mass set to 25 u, melted the middle of the stack at 5000 K, held it at 3200 K for 4.5 ps, cooled it to 1400 K in 9 ps and then to 100 K, and relaxed it. r²SCAN in our DFT code at 500 eV (PAW, Γ point, dipole correction) then relaxed it for up to 12 steps, towards 0.12 eV/Å. Atoms tagged 0 stayed where the potentials put them, and those tagged 2 moved as one body. The undoped stacks' and crystalline oxides' values were calculated beforehand in our DFT code, with the same PAW files. A threshold shift is the vacuum step of a blank, which is the same stack with a layer of HfO₂, less this stack's. The learned potential is poor for open 4f shells, so it melted La in place of Nd, and only the DFT relaxation tells the two apart. There Nd is trivalent, with its 4f electrons held in the core, so their levels are left out of the gap.", "check_against_measurements": "This method missed its check: for six elements, differences between mean shifts were 0.32 V off, where 0.25 was allowed and predicting no change gives 0.44. That supports a large change's direction, and not its size. The other quantities are unchecked. No measured shift was compared for Ba. No measured shift was compared for Nd.", "limits": "There is no silicon channel, gate metal or fixed charge, and the layer was put at the interface by hand. The potentials have no explicit long-range electrostatics. PET-MAD's energies favour large dipoles more than r²SCAN's do, so it probably exaggerates differences between layers. The slab's free faces can set its gap. The melt's height is fixed by an assumed volume for each oxide, which the added thickness mostly repeats.", "note": "This is one small glass. Its step scatters from glass to glass by 0.6 to 1.2 V, depending on the layer, so only the mean of many is a prediction. A state's shares are as our DFT code divides it among the atoms, and another division would give other shares.", "caution": "Some of these results are doubtful; see the notes after them.", "zero_of_the_shifts": "The blank only adds HfO₂ to HfO₂, which should shift nothing, yet its vacuum step lies 0.26 ± 0.05 V from that of the stack with no layer, for an unknown cause. So the zero of these shifts is unsure by about that much, and those from the blank were mostly more negative than the measured ones.", "threshold_shift_of_all_cells_V": {"mean": -1.04, "standard_error": 0.076, "cells": 128, "mean_from_the_stack_with_no_layer": -0.775}, "r2SCAN": {"vacuum_step_hafnia_less_silica_eV": -0.945, "slab_gap_eV": 4.282, "highest_filled_state_shares": {"Si": 0.0, "O": 0.95, "Hf": 0.05, "Ba": 0.0, "Nd": 0.0}, "lowest_empty_state_shares": {"Si": 0.02, "O": 0.53, "Hf": 0.23, "Ba": 0.01, "Nd": 0.21}, "threshold_shift_V": -0.599, "largest_force_left_eV_per_angstrom": 0.06, "dopants": {"Ba": {"effective_coordination_number": 6.46, "oxygen_bond_angstrom": 2.686, "share_of_its_oxygens_on_Si": 0.58, "share_of_its_oxygens_on_Hf": 0.62}, "Nd": {"effective_coordination_number": 4.7, "oxygen_bond_angstrom": 2.368, "share_of_its_oxygens_on_Si": 0.28, "share_of_its_oxygens_on_Hf": 0.83}}, "Si_O_Si_bridges": 42, "oxygens_on_one_Si": 13, "O_O_bonds": 0}, "structure_from_the_learned_potentials": {"cell_angstrom": [10.5, 10.5, 29.0], "elements": "Si O Si Si Si O O O O Si O O Si O O O O O Si O O Si O O Si Si O Si O Si O O O O Si O O Si O Si O O O Si Si O Si Si Si O Si O O O Si O O O O O O O O Si O O O O O Si O O Hf O Hf O O O O O O Hf O O O Hf Hf O Hf O O Hf Hf Hf O O Hf O Hf O O Hf Hf Hf O Hf O O O Hf O O Hf Hf Hf O O O O O O Hf O O Hf O O O O O O O O O O Hf O O Hf Hf O O O O O O O Ba Nd O O Nd Ba O Ba O Nd O O Nd O Ba", "tags": "000010011100010000011100110110011101101110000110110000111001101111001000221212122212212122222111211121122122221122122121122111222221111112111111111111111111111111", "positions_angstrom": [[8.664, 9.329, 6.115], [10.185, 8.838, 6.054], [7.684, 6.596, 5.968], [7.259, 2.282, 8.394], [9.1, 8.641, 10.927], [2.057, 10.131, 6.036], [5.978, 1.662, 7.6], [8.159, 5.711, 13.715], [4.988, 9.526, 10.058], [2.735, 2.351, 8.976], [9.453, 3.037, 5.121], [3.985, 9.291, 7.511], [4.941, 5.082, 6.141], [1.948, 1.85, 10.308], [10.035, 4.465, 7.37], [1.264, 8.725, 8.1], [8.048, 9.364, 7.635], [1.68, 3.224, 8.167], [7.469, 8.053, 8.435], [6.538, 5.658, 16.181], [3.265, 7.708, 9.392], [6.31, 7.246, 16.086], [6.226, 5.941, 5.625], [8.746, 0.332, 5.505], [5.181, 4.411, 9.114], [1.615, 8.29, 9.717], [8.416, 2.32, 7.279], [7.795, 1.021, 11.224], [4.07, 3.214, 9.321], [5.539, 1.998, 6.054], [4.389, 0.881, 5.784], [10.1, 5.594, 12.098], [10.432, 8.468, 10.124], [7.712, 1.411, 9.656], [3.386, 0.126, 6.826], [2.614, 3.326, 15.098], [0.505, 4.854, 9.842], [2.026, 5.938, 5.989], [8.725, 10.172, 11.345], [4.938, 10.177, 11.528], [6.713, 3.713, 8.938], [6.88, 1.986, 5.132], [7.811, 8.13, 5.367], [4.512, 8.522, 8.812], [0.859, 4.606, 8.284], [8.263, 2.183, 12.168], [1.156, 0.503, 14.191], [1.22, 8.806, 6.478], [1.04, 5.502, 11.262], [5.339, 5.305, 10.401], [9.922, 4.499, 5.741], [8.8, 5.603, 5.346], [1.813, 5.718, 7.59], [5.887, 7.891, 8.294], [9.438, 6.554, 13.257], [1.992, 4.687, 12.272], [4.731, 9.162, 12.747], [4.932, 5.23, 7.745], [3.539, 5.602, 5.523], [1.635, 6.955, 10.879], [1.17, 0.782, 12.563], [0.9, 5.006, 5.225], [2.085, 9.65, 10.587], [2.157, 0.582, 11.28], [7.89, 8.013, 10.008], [9.023, 7.926, 12.444], [4.967, 3.49, 5.83], [1.839, 7.519, 5.736], [10.491, 6.674, 14.484], [8.409, 1.913, 5.708], [7.998, 6.759, 7.583], [3.024, 1.074, 8.069], [6.374, 5.332, 22.353], [7.486, 3.582, 22.062], [1.223, 8.063, 15.444], [10.207, 0.079, 21.865], [5.415, 7.677, 14.821], [7.816, 1.833, 23.876], [7.59, 7.278, 18.724], [5.008, 1.829, 23.828], [10.206, 3.575, 21.861], [3.71, 0.079, 23.452], [8.758, 3.267, 15.285], [2.238, 0.078, 22.06], [7.487, 0.084, 22.063], [7.606, 9.085, 17.79], [1.122, 1.829, 22.342], [1.249, 5.158, 20.239], [1.124, 8.829, 22.344], [2.566, 8.83, 23.874], [2.565, 1.832, 23.868], [8.962, 3.579, 23.45], [1.124, 5.328, 22.343], [7.518, 3.414, 19.494], [6.302, 1.905, 20.267], [1.136, 8.982, 19.949], [6.375, 8.833, 22.351], [6.159, 5.14, 20.039], [10.47, 0.192, 19.606], [2.36, 3.393, 18.627], [4.958, 0.082, 21.868], [5.768, 7.115, 19.428], [7.049, 4.293, 14.867], [8.961, 0.081, 23.451], [7.818, 5.33, 23.879], [9.339, 2.024, 16.95], [10.26, 1.83, 23.821], [5.008, 5.33, 23.827], [2.236, 7.079, 22.061], [6.372, 1.832, 22.352], [2.683, 7.794, 14.213], [0.372, 1.652, 15.031], [3.71, 7.078, 23.453], [3.708, 3.579, 23.452], [6.111, 1.432, 16.774], [10.205, 7.078, 21.861], [5.008, 8.829, 23.824], [8.068, 0.435, 16.514], [2.565, 5.329, 23.873], [6.209, 10.391, 18.16], [3.326, 10.193, 19.001], [8.964, 7.079, 23.452], [7.818, 8.835, 23.878], [7.397, 2.899, 17.576], [2.546, 8.428, 18.47], [7.73, 8.108, 15.987], [4.957, 7.08, 21.868], [10.26, 5.327, 23.818], [4.957, 3.579, 21.869], [2.237, 3.581, 22.056], [10.26, 8.824, 23.82], [5.806, 4.297, 13.259], [9.185, 2.008, 19.156], [0.405, 0.679, 17.692], [2.874, 9.076, 16.495], [5.052, 0.319, 19.688], [5.932, 8.934, 20.227], [7.486, 7.083, 22.068], [4.094, 9.23, 14.799], [0.345, 3.518, 19.393], [3.709, 6.914, 19.103], [5.441, 0.151, 15.313], [0.192, 3.486, 17.287], [1.066, 1.813, 20.276], [4.642, 1.826, 18.062], [8.984, 9.526, 19.081], [5.594, 7.858, 17.436], [4.076, 6.55, 12.244], [3.545, 4.54, 19.957], [2.746, 0.445, 14.564], [1.071, 7.504, 17.361], [4.198, 2.678, 13.659], [7.908, 9.979, 14.125], [5.712, 2.841, 15.381], [9.933, 6.935, 19.34], [0.346, 9.637, 14.578], [2.462, 1.733, 17.089], [9.07, 4.564, 19.515], [3.746, 0.814, 11.736], [0.55, 3.996, 14.645], [6.314, 0.524, 11.785], [7.685, 4.544, 11.282]]}, "structure_after_r2SCAN": {"cell_angstrom": [10.5, 10.5, 29.0], "elements": "Si O Si Si Si O O O O Si O O Si O O O O O Si O O Si O O Si Si O Si O Si O O O O Si O O Si O Si O O O Si Si O Si Si Si O Si O O O Si O O O O O O O O Si O O O O O Si O O Hf O Hf O O O O O O Hf O O O Hf Hf O Hf O O Hf Hf Hf O O Hf O Hf O O Hf Hf Hf O Hf O O O Hf O O Hf Hf Hf O O O O O O Hf O O Hf O O O O O O O O O O Hf O O Hf Hf O O O O O O O Ba Nd O O Nd Ba O Ba O Nd O O Nd O Ba", "tags": "000010011100010000011100110110011101101110000110110000111001101111001000221212122212212122222111211121122122221122122121122111222221111112111111111111111111111111", "positions_angstrom": [[8.664, 9.329, 6.115], [10.185, 8.838, 6.054], [7.684, 6.596, 5.968], [7.259, 2.282, 8.394], [9.14, 8.679, 10.89], [2.057, 10.131, 6.036], [5.978, 1.662, 7.6], [8.177, 5.862, 13.641], [5.019, 9.586, 9.988], [2.744, 2.361, 8.963], [9.453, 3.037, 5.121], [3.985, 9.291, 7.511], [4.941, 5.082, 6.141], [1.932, 1.875, 10.278], [10.035, 4.465, 7.37], [1.264, 8.725, 8.1], [8.048, 9.364, 7.635], [1.68, 3.224, 8.167], [7.469, 8.053, 8.435], [6.64, 5.741, 16.064], [3.28, 7.699, 9.39], [6.45, 7.332, 15.908], [6.226, 5.941, 5.625], [8.746, 0.332, 5.505], [5.193, 4.413, 9.108], [1.639, 8.308, 9.71], [8.416, 2.32, 7.279], [7.826, 1.066, 11.167], [4.084, 3.213, 9.313], [5.539, 1.998, 6.054], [4.389, 0.881, 5.784], [10.177, 5.59, 12.123], [10.468, 8.528, 10.093], [7.75, 1.375, 9.594], [3.386, 0.126, 6.826], [2.834, 3.406, 14.924], [0.521, 4.868, 9.842], [2.026, 5.938, 5.989], [8.727, 10.198, 11.292], [4.97, 10.254, 11.446], [6.72, 3.708, 8.936], [6.88, 1.986, 5.132], [7.811, 8.13, 5.367], [4.512, 8.522, 8.812], [0.859, 4.606, 8.284], [8.309, 2.24, 12.08], [1.276, 0.584, 14.117], [1.22, 8.806, 6.478], [1.091, 5.521, 11.248], [5.367, 5.323, 10.374], [9.922, 4.499, 5.741], [8.8, 5.603, 5.346], [1.813, 5.718, 7.59], [5.887, 7.891, 8.294], [9.517, 6.613, 13.234], [2.072, 4.712, 12.232], [4.766, 9.225, 12.64], [4.932, 5.23, 7.745], [3.539, 5.602, 5.523], [1.634, 6.986, 10.866], [1.201, 0.761, 12.49], [0.9, 5.006, 5.225], [2.153, 9.673, 10.538], [2.192, 0.605, 11.225], [7.925, 8.007, 10.0], [9.15, 7.982, 12.402], [4.967, 3.49, 5.83], [1.839, 7.519, 5.736], [10.596, 6.719, 14.439], [8.409, 1.913, 5.708], [7.998, 6.759, 7.583], [3.024, 1.074, 8.069], [6.706, 5.491, 22.046], [7.817, 3.741, 21.756], [1.374, 8.126, 15.337], [10.538, 0.238, 21.558], [5.523, 7.72, 14.649], [8.148, 1.992, 23.57], [7.81, 7.386, 18.434], [5.339, 1.988, 23.522], [10.538, 3.734, 21.554], [4.041, 0.238, 23.145], [8.966, 3.44, 15.038], [2.569, 0.237, 21.753], [7.819, 0.243, 21.756], [7.84, 9.199, 17.558], [1.454, 1.988, 22.035], [1.562, 5.317, 19.946], [1.456, 8.988, 22.038], [2.897, 8.989, 23.568], [2.896, 1.991, 23.561], [9.293, 3.738, 23.143], [1.455, 5.487, 22.036], [7.801, 3.565, 19.184], [6.614, 2.048, 19.959], [1.403, 9.115, 19.695], [6.706, 8.992, 22.044], [6.435, 5.263, 19.748], [10.755, 0.342, 19.316], [2.636, 3.581, 18.316], [5.29, 0.241, 21.562], [6.013, 7.246, 19.214], [7.178, 4.374, 14.756], [9.293, 0.24, 23.145], [8.15, 5.489, 23.572], [9.598, 2.15, 16.658], [10.591, 1.989, 23.514], [5.34, 5.49, 23.52], [2.568, 7.238, 21.754], [6.703, 1.991, 22.045], [2.796, 7.867, 14.086], [0.509, 1.797, 14.869], [4.042, 7.237, 23.146], [4.039, 3.738, 23.145], [6.338, 1.531, 16.558], [10.536, 7.237, 21.554], [5.339, 8.988, 23.518], [8.306, 0.572, 16.281], [2.896, 5.488, 23.566], [6.454, 10.504, 17.906], [3.638, 10.202, 18.805], [9.295, 7.239, 23.146], [8.149, 8.995, 23.571], [7.611, 3.056, 17.268], [2.813, 8.473, 18.281], [7.869, 8.19, 15.763], [5.288, 7.239, 21.561], [10.591, 5.486, 23.511], [5.288, 3.738, 21.562], [2.568, 3.74, 21.749], [10.591, 8.984, 23.514], [5.928, 4.412, 13.13], [9.463, 2.154, 18.847], [0.718, 0.838, 17.425], [3.013, 9.174, 16.337], [5.315, 0.448, 19.428], [6.291, 9.088, 19.945], [7.818, 7.242, 21.761], [4.243, 9.309, 14.689], [0.664, 3.686, 19.082], [3.978, 6.945, 18.911], [5.627, 0.194, 15.146], [0.466, 3.634, 16.957], [1.362, 1.97, 19.967], [4.848, 1.909, 17.824], [9.294, 9.657, 18.747], [5.744, 7.996, 17.239], [4.193, 6.591, 12.249], [3.842, 4.681, 19.69], [2.878, 0.56, 14.449], [1.344, 7.482, 17.218], [4.35, 2.764, 13.463], [8.057, 10.066, 13.971], [5.86, 2.866, 15.142], [10.144, 7.084, 19.108], [0.474, 9.737, 14.568], [2.703, 1.923, 16.813], [9.364, 4.701, 19.176], [3.784, 0.894, 11.652], [0.751, 4.152, 14.548], [6.327, 0.618, 11.713], [7.756, 4.633, 11.225]]}, "notes_on_the_results": {"known_limit": "Where our DFT code holds a lanthanide's 4f shell in the core, it uses pslibrary's PAW files with an added f projector. That projector was set by agreement with VASP, so a repeat in VASP isn't wholly independent. "}, "run_times": ["melt and quench of 2 cells with the learned potential PET-MAD, 64 runs (162 atoms): 2,136 to 4,537 s each on 4 vCPUs (AMD EPYC, Intel Xeon).", "r²SCAN relaxation in our DFT code, 128 runs (162 atoms): 134 to 1,223 s each on 16 vCPUs (AMD EPYC, Intel Xeon).", "HSE06 single point in our DFT code, 4 runs (162 atoms): 414 to 756 s each on 16 vCPUs (AMD EPYC, Intel Xeon)."]}